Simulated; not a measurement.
{"material": "amorphous SiO₂/largely crystalline HfO₂ with an oxide layer of 50% Sr and 50% Zr", "family": "dipole layers between amorphous silica and largely crystalline hafnia", "design": {"dopant": "Zr", "codopant": "Sr", "share": 50}, "added_cations_1e14_per_cm2": {"Sr": 3.63, "Zr": 3.63}, "method": "Learned potentials made this structure. NEP89 quenched the two films, and PET-MAD relaxed them, and then, with every mass set to 25 u, melted the middle of the stack at 5000 K, held it at 3200 K for 4.5 ps, cooled it to 1400 K in 9 ps and then to 100 K, and relaxed it. r²SCAN at 500 eV (PAW, Γ point, dipole correction) then relaxed it for up to 12 steps, towards 0.12 eV/Å. Atoms tagged 0 stayed where the potentials put them, and those tagged 2 moved as one body. The undoped stacks' and crystalline oxides' values were calculated beforehand in the DFT code, with the same PAW files. A threshold shift is the vacuum step of a blank, which is the same stack with a layer of HfO₂, less this stack's.", "check_against_measurements": "This method missed its check: for six elements, differences between mean shifts were 0.32 V off, where 0.25 was allowed and predicting no change gives 0.44. That supports a large change's direction, and not its size. The other quantities are unchecked. Measured with Sr alone, in other stacks: the most negative of five caps of unknown dose (Kirsch et al., Applied Physics Letters, 2008), whose shifts were 0.25 to 0.6 V in size (Sivasubramani et al., VLSI Symposium 2007). No measured shift was compared for Zr.", "limits": "There is no silicon channel, gate metal or fixed charge, and the layer was put at the interface by hand. The potentials have no explicit long-range electrostatics. PET-MAD's energies favour large dipoles more than r²SCAN's do, so it probably exaggerates differences between layers. The slab's free faces can set its gap. The melt's height is fixed by an assumed volume for each oxide, which the added thickness mostly repeats.", "note": "This is one small glass. Its step scatters from glass to glass by 0.6 to 1.2 V, depending on the layer, so only the mean of many is a prediction. A state's shares are as the DFT code divides it among the atoms, and another division would give other shares.", "zero_of_the_shifts": "The blank only adds HfO₂ to HfO₂, which should shift nothing, yet its vacuum step lies 0.26 ± 0.05 V from that of the stack with no layer, for an unknown cause. So the zero of these shifts is unsure by about that much, and those from the blank were mostly more negative than the measured ones.", "threshold_shift_of_all_cells_V": {"mean": -0.602, "standard_error": 0.078, "cells": 128, "mean_from_the_stack_with_no_layer": -0.338}, "r2SCAN": {"vacuum_step_hafnia_less_silica_eV": 0.145, "slab_gap_eV": 3.781, "highest_filled_state_shares": {"Si": 0.0, "O": 0.95, "Hf": 0.04, "Zr": 0.0, "Sr": 0.0}, "lowest_empty_state_shares": {"Si": 0.01, "O": 0.35, "Hf": 0.19, "Zr": 0.42, "Sr": 0.02}, "threshold_shift_V": -2.287, "largest_force_left_eV_per_angstrom": 0.099, "dopants": {"Sr": {"effective_coordination_number": 5.15, "oxygen_bond_angstrom": 2.527, "share_of_its_oxygens_on_Si": 0.7, "share_of_its_oxygens_on_Hf": 0.5}, "Zr": {"effective_coordination_number": 4.95, "oxygen_bond_angstrom": 2.075, "share_of_its_oxygens_on_Si": 0.29, "share_of_its_oxygens_on_Hf": 0.81}}, "Si_O_Si_bridges": 39, "oxygens_on_one_Si": 18, "O_O_bonds": 0}, "structure_from_the_learned_potentials": {"cell_angstrom": [10.5, 10.5, 29.0], "elements": "Si Si O O O Si O Si Si O O Si O O Si O O O O O O Si O O Si Si Si Si O O O Si O O O O Si O Si O O O O O Si O O O Si O O Si O Si O O Si O O O Si O Si O O O O O Si O Si O Hf O Hf O O O O O O O O O Hf Hf Hf Hf O O O O O O O Hf Hf Hf O O O O O Hf Hf O O O O Hf O Hf O O O Hf O Hf Hf O Hf O O Hf O O O O Hf Hf Hf O Hf O O O O O Hf O Hf O O O O Zr O O Sr O Sr Zr O O Zr O O O Zr Sr O O O Sr", "tags": "11010011101110000100101101000010011000100000001101111100010111110011101111111111112121212122211211222122222122221212212212121221212111212111122211111111111111111111", "positions_angstrom": [[9.788, 6.04, 12.43], [5.712, 7.521, 9.408], [6.332, 1.3, 5.089], [5.693, 1.945, 13.612], [5.314, 8.679, 8.296], [4.929, 1.329, 5.942], [2.909, 0.575, 12.082], [8.131, 4.33, 10.549], [8.181, 10.344, 10.048], [9.841, 3.925, 6.816], [6.711, 5.073, 10.837], [8.482, 4.924, 14.949], [0.712, 2.759, 11.204], [1.359, 10.039, 5.335], [8.41, 9.022, 7.283], [3.289, 8.158, 5.516], [5.456, 6.79, 6.312], [0.834, 6.518, 12.459], [3.045, 9.826, 7.528], [9.927, 9.384, 6.854], [4.451, 6.435, 9.83], [8.284, 3.799, 7.278], [1.474, 0.663, 9.824], [6.77, 0.52, 10.002], [10.483, 0.13, 5.981], [2.286, 5.969, 12.956], [7.74, 1.018, 5.863], [6.879, 6.454, 7.007], [4.402, 2.863, 6.023], [0.426, 1.409, 6.851], [9.411, 0.955, 9.806], [3.821, 6.833, 6.295], [3.861, 0.31, 5.252], [5.036, 4.453, 12.96], [9.408, 5.235, 11.045], [8.003, 7.577, 6.678], [0.567, 2.962, 7.242], [3.082, 6.84, 7.773], [0.276, 1.748, 9.923], [7.867, 2.301, 6.85], [8.279, 9.181, 8.875], [9.19, 0.723, 5.11], [6.716, 6.516, 8.626], [3.444, 5.372, 5.668], [4.472, 10.071, 8.302], [1.948, 3.514, 6.668], [0.75, 1.102, 15.238], [3.162, 2.634, 10.419], [2.856, 9.693, 5.898], [10.045, 9.501, 13.61], [8.024, 2.922, 11.279], [3.312, 5.733, 8.927], [6.005, 7.96, 10.898], [7.909, 0.996, 16.835], [8.104, 3.951, 8.869], [0.556, 2.949, 8.86], [3.469, 4.04, 6.618], [2.298, 4.415, 12.268], [7.447, 10.14, 6.645], [2.575, 5.79, 14.513], [5.82, 3.516, 14.006], [4.076, 0.181, 9.762], [2.003, 3.771, 10.813], [3.431, 6.834, 12.218], [3.98, 4.497, 8.123], [5.157, 0.792, 7.476], [2.119, 5.058, 9.795], [8.502, 9.8, 11.565], [2.883, 0.95, 10.563], [7.414, 4.981, 6.582], [8.729, 8.888, 12.919], [8.83, 7.334, 12.485], [7.495, 1.615, 19.83], [4.238, 9.114, 18.088], [6.08, 9.34, 18.828], [2.29, 8.751, 14.66], [8.026, 10.277, 19.311], [8.11, 2.205, 17.927], [7.487, 7.982, 17.976], [2.074, 10.029, 16.956], [9.305, 7.808, 20.015], [0.38, 10.062, 19.18], [2.409, 9.562, 23.903], [4.77, 6.87, 16.017], [2.407, 2.878, 22.377], [2.113, 1.662, 16.651], [5.906, 8.127, 22.383], [9.341, 9.012, 18.271], [4.157, 6.723, 21.897], [5.909, 2.896, 20.201], [9.408, 9.558, 23.907], [7.657, 9.245, 22.09], [2.406, 1.502, 23.85], [0.485, 5.153, 18.653], [5.114, 9.466, 15.344], [4.159, 0.212, 23.474], [3.5, 8.458, 16.212], [9.562, 3.868, 18.133], [2.407, 6.752, 23.852], [0.657, 9.245, 22.087], [0.66, 6.724, 21.896], [5.648, 0.459, 19.885], [0.657, 3.995, 22.084], [5.907, 2.878, 22.377], [7.658, 0.211, 23.476], [2.405, 4.31, 23.904], [7.656, 6.725, 21.896], [0.654, 2.31, 18.008], [4.156, 1.474, 21.893], [7.658, 5.462, 23.476], [0.66, 1.473, 21.891], [9.408, 2.878, 22.377], [9.184, 4.211, 16.209], [5.909, 4.306, 23.906], [6.055, 7.887, 20.216], [4.157, 5.462, 23.478], [7.659, 1.474, 21.892], [5.372, 6.166, 11.937], [0.658, 5.461, 23.475], [9.408, 6.748, 23.85], [0.839, 1.476, 19.822], [4.158, 3.996, 22.089], [2.336, 7.732, 20.187], [9.408, 8.127, 22.381], [4.074, 1.784, 17.609], [4.16, 9.248, 22.086], [9.407, 1.498, 23.846], [9.453, 2.506, 20.151], [2.408, 8.128, 22.38], [4.182, 1.89, 19.671], [0.658, 0.212, 23.473], [6.482, 0.25, 17.251], [2.264, 9.201, 18.864], [5.131, 3.59, 15.506], [5.907, 9.556, 23.911], [2.307, 3.466, 15.832], [9.408, 4.308, 23.904], [2.398, 2.833, 20.231], [6.507, 7.794, 15.169], [3.493, 4.957, 18.045], [2.164, 6.015, 19.021], [5.908, 1.496, 23.844], [7.658, 3.996, 22.087], [5.905, 6.747, 23.852], [5.801, 7.207, 13.494], [5.244, 1.2, 15.771], [7.537, 9.154, 13.987], [9.589, 5.111, 13.744], [4.128, 9.241, 12.955], [8.135, 4.96, 18.985], [5.827, 2.557, 10.074], [7.707, 6.713, 19.741], [2.704, 0.418, 19.744], [7.396, 1.584, 15.446], [0.532, 9.58, 15.385], [10.376, 8.29, 16.762], [9.134, 10.474, 16.751], [7.384, 3.98, 14.146], [3.638, 4.922, 16.066], [2.04, 2.293, 13.593], [3.441, 1.093, 15.1], [2.314, 7.371, 17.59], [7.799, 6.317, 15.367], [8.169, 1.498, 13.209]]}, "structure_after_r2SCAN": {"cell_angstrom": [10.5, 10.5, 29.0], "elements": "Si Si O O O Si O Si Si O O Si O O Si O O O O O O Si O O Si Si Si Si O O O Si O O O O Si O Si O O O O O Si O O O Si O O Si O Si O O Si O O O Si O Si O O O O O Si O Si O Hf O Hf O O O O O O O O O Hf Hf Hf Hf O O O O O O O Hf Hf Hf O O O O O Hf Hf O O O O Hf O Hf O O O Hf O Hf Hf O Hf O O Hf O O O O Hf Hf Hf O Hf O O O O O Hf O Hf O O O O Zr O O Sr O Sr Zr O O Zr O O O Zr Sr O O O Sr", "tags": "11010011101110000100101101000010011000100000001101111100010111110011101111111111112121212122211211222122222122221212212212121221212111212111122211111111111111111111", "positions_angstrom": [[9.937, 5.915, 12.385], [5.712, 7.516, 9.411], [6.332, 1.3, 5.089], [5.953, 1.858, 13.413], [5.314, 8.679, 8.296], [4.929, 1.329, 5.942], [3.027, 0.607, 12.06], [8.225, 4.283, 10.519], [8.235, 10.29, 10.106], [9.841, 3.925, 6.816], [6.825, 5.027, 10.872], [8.706, 4.768, 14.921], [0.777, 2.731, 11.211], [1.359, 10.039, 5.335], [8.41, 9.022, 7.283], [3.289, 8.158, 5.516], [5.456, 6.79, 6.312], [0.983, 6.397, 12.468], [3.045, 9.826, 7.528], [9.927, 9.384, 6.854], [4.463, 6.432, 9.832], [8.284, 3.799, 7.278], [1.499, 0.649, 9.818], [6.84, 0.481, 10.226], [10.483, 0.13, 5.981], [2.431, 5.861, 12.998], [7.74, 1.018, 5.863], [6.879, 6.454, 7.007], [4.402, 2.863, 6.023], [0.426, 1.409, 6.851], [9.455, 0.909, 9.814], [3.821, 6.833, 6.295], [3.861, 0.31, 5.252], [5.231, 4.348, 12.964], [9.539, 5.18, 10.971], [8.003, 7.577, 6.678], [0.567, 2.962, 7.242], [3.082, 6.84, 7.773], [0.3, 1.739, 9.926], [7.867, 2.301, 6.85], [8.279, 9.181, 8.875], [9.19, 0.723, 5.11], [6.716, 6.516, 8.626], [3.444, 5.372, 5.668], [4.472, 10.071, 8.302], [1.948, 3.514, 6.668], [0.938, 0.92, 15.216], [3.194, 2.612, 10.342], [2.856, 9.693, 5.898], [10.268, 9.349, 13.555], [8.206, 2.902, 11.315], [3.326, 5.731, 8.929], [6.041, 7.937, 10.901], [8.095, 0.734, 16.756], [8.104, 3.951, 8.869], [0.556, 2.949, 8.86], [3.469, 4.04, 6.618], [2.464, 4.329, 12.254], [7.447, 10.14, 6.645], [2.716, 5.61, 14.548], [6.017, 3.377, 13.988], [4.101, 0.139, 9.769], [2.061, 3.744, 10.798], [3.58, 6.75, 12.3], [3.98, 4.497, 8.123], [5.157, 0.792, 7.476], [2.137, 5.053, 9.807], [8.667, 9.68, 11.569], [2.916, 0.944, 10.532], [7.414, 4.981, 6.582], [8.915, 8.762, 12.914], [8.985, 7.209, 12.477], [7.719, 1.346, 19.768], [4.424, 8.85, 18.018], [6.258, 9.064, 18.772], [2.458, 8.547, 14.611], [8.219, 10.009, 19.232], [8.339, 1.931, 17.851], [7.666, 7.731, 17.872], [2.29, 9.8, 16.877], [9.496, 7.521, 19.914], [0.569, 9.806, 19.11], [2.63, 9.272, 23.837], [5.008, 6.646, 15.971], [2.628, 2.588, 22.312], [2.321, 1.431, 16.611], [6.128, 7.836, 22.317], [9.522, 8.75, 18.212], [4.379, 6.433, 21.831], [6.129, 2.618, 20.131], [9.63, 9.268, 23.842], [7.878, 8.955, 22.025], [2.628, 1.211, 23.784], [0.727, 4.876, 18.605], [5.257, 9.274, 15.303], [4.381, -0.078, 23.409], [3.684, 8.188, 16.152], [9.798, 3.612, 18.061], [2.629, 6.462, 23.787], [0.879, 8.955, 22.022], [0.882, 6.434, 21.83], [5.859, 0.187, 19.819], [0.878, 3.705, 22.019], [6.129, 2.588, 22.312], [7.88, -0.079, 23.41], [2.626, 4.02, 23.838], [7.877, 6.435, 21.831], [0.871, 2.05, 17.953], [4.378, 1.184, 21.828], [7.879, 5.171, 23.41], [0.881, 1.183, 21.826], [9.629, 2.587, 22.311], [9.443, 4.019, 16.14], [6.13, 4.016, 23.841], [6.268, 7.614, 20.147], [4.378, 5.172, 23.412], [7.88, 1.183, 21.827], [5.512, 6.126, 11.967], [0.88, 5.171, 23.409], [9.629, 6.458, 23.784], [1.046, 1.207, 19.768], [4.379, 3.706, 22.024], [2.544, 7.482, 20.114], [9.629, 7.837, 22.316], [4.301, 1.509, 17.539], [4.382, 8.958, 22.02], [9.629, 1.207, 23.78], [9.67, 2.236, 20.085], [2.63, 7.838, 22.314], [4.4, 1.614, 19.635], [0.88, -0.078, 23.408], [6.688, -0.037, 17.182], [2.438, 8.941, 18.792], [5.294, 3.357, 15.462], [6.128, 9.266, 23.846], [2.509, 3.265, 15.852], [9.63, 4.018, 23.839], [2.614, 2.554, 20.166], [6.74, 7.643, 15.205], [3.76, 4.7, 18.055], [2.392, 5.749, 19.0], [6.13, 1.206, 23.779], [7.88, 3.706, 22.022], [6.126, 6.457, 23.787], [6.042, 7.104, 13.498], [5.41, 0.974, 15.769], [7.769, 9.01, 14.032], [9.756, 4.928, 13.662], [4.223, 9.218, 12.957], [8.363, 4.676, 18.912], [5.827, 2.435, 10.856], [7.902, 6.418, 19.677], [2.91, 0.146, 19.65], [7.53, 1.366, 15.395], [0.717, 9.381, 15.358], [10.629, 8.055, 16.742], [9.312, 10.202, 16.638], [7.57, 3.824, 14.193], [3.839, 4.721, 16.081], [2.136, 2.247, 13.618], [3.646, 0.943, 14.985], [2.544, 7.066, 17.524], [8.055, 6.175, 15.334], [8.452, 1.411, 13.212]]}, "run_times": ["melt and quench of 2 cells with the learned potential PET-MAD, 64 runs (164 atoms): 3,184 to 4,962 s each on 4 vCPUs (AMD EPYC, Intel Xeon).", "r²SCAN relaxation, 128 runs (164 atoms): 120 to 1,260 s each on 16 vCPUs (AMD EPYC, Intel Xeon).", "HSE06 single point, 4 runs (164 atoms): 461 to 1,024 s each on 16 vCPUs (AMD EPYC, Intel Xeon)."]}